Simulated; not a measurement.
{"formula": "CrOF", "space_group": "P2_1/c", "property": "magnetocrystalline anisotropy and orbital moments", "method": {"name": "r²SCAN with spin–orbit coupling, in the projected form, by second variation, without the spins' canting", "program": "dft", "known_error": "On insulators with first-row d³ or high-spin d⁵ ions in our tests, it missed the measured anisotropy by up to 0.35 meV per magnetic atom. On eight of those in the DFT code, second variation missed by up to 0.13 meV, which was half of that crystal's measured value, and gave the wrong sign for one with a tiny anisotropy. r²SCAN has no unique form for spins that can tilt. On 60 random magnets with small cells, in the DFT code but with older PAW data and coarser k-meshes, the spin–orbit part in its multicollinear form, which we trust less, differed from the projected form's by a median of 21%, and had the other sign for 6."}, "notes": ["Spin–orbit coupling is added to the collinear state by second variation. In r²SCAN the spin moments within atomic spheres are Cr ±2.31 μB. This calculation leaves out the U, so its moments and gap differ from the ground state's. Without spin–orbit coupling, and on a rough k-mesh, the gap is about 2.1 eV.", "The anisotropy is for 0 K, and includes the dipolar energy. We haven't tested the orbital moments against measurements.", "The remaining notes are on the crystal's structure and ground state.", "In our tests on oxides, the gap in r²SCAN with a U missed measured ones by 0.5 eV on average, and was about as often too wide as too narrow.", "r²SCAN+U can choose the wrong magnetic order, or give one to a crystal that really has none."], "caution": "Some of these results are doubtful; see the notes after them.", "structure": {"cell": {"a": 5.02, "b": 4.498, "c": 5.529, "beta": 91.33}, "sites": [["Cr", "4e", 0.2259, 0.0157, 0.3535], ["O", "4e", 0.0826, 0.2238, 0.6172], ["F", "4e", 0.4199, 0.7439, 0.1125]], "relaxed_in": "r²SCAN+U (U = 1 eV on Cr)", "starting_structure": "a calculated one from the Materials Project"}, "values": {"anisotropy_constant_MJ_per_m3": 0.066, "anisotropy_energy_meV_per_magnetic_atom": 0.013, "easy_axis": "[1 0 0.26]", "hard_axis": "[−0.29 0 1]", "direction_is_clear_of_the_known_error": false, "orbital_moments_μB": {"spins along [1 0 0.26]": {"Cr": -0.024}, "spins along b": {"Cr": -0.024}}}, "ground_state": {"method": "r²SCAN+U", "program": "dft", "energy_above_hull_meV_per_atom": 69, "magnetic_order": "antiferromagnetic"}, "notes_on_the_results": {"notes": ["In the calculated order, spins are opposed in all of the Cr–Cr pairs at 2.82 Å and in all at 3.16 Å. The real crystal's pattern can be another.", "The easiest direction comes out as [1 0 0.26]. Spins along b cost 0.0129 meV per magnetic atom more, and along [−0.29 0 1], the hardest, 0.0757. The barrier between the first two is K = 0.066 MJ/m³. K is less than semilocal functionals usually miss by in an insulator, so which direction is easier isn't settled.", "In meV per magnetic atom, the energy along b less that along [1 0 0.26] is made of +0.0236 from spin–orbit coupling in second variation and −0.0106 from the dipolar fields between the atoms (without a sample's shape). Half the change in each element's spin–orbit energy is Cr +0.0252, O −0.0003, F −0.0012. That splits what two elements cause together equally between them, and would add up to the first part if second order were exact.", "Orbital moments are means over a site's atoms, projected on orthogonalised (Löwdin) atomic orbitals, in second variation, and positive where parallel to the atom's spin.", "The dipolar part is summed over the spin density of the run without spin–orbit coupling. It leaves out each atom's field on itself, taking an atom to be all the points that lie nearest to it. With touching spheres as the atoms, it would be −0.0105 meV per magnetic atom, in place of −0.0106.", "In its projected form, r²SCAN sees the spin density only along the direction that is being tested, so a tilt of the spins away from that direction has no exchange field. Symmetry lets the spins cant when they lie along some of these directions. The projected form leaves out the energy of that canting, which can exceed the whole anisotropy, and reverse its sign. Second variation in the multicollinear form, which includes canting but can also give an ion a false anisotropy, above all one of spin ½, would make the whole energy along b less that along [1 0 0.26] −0.0079 meV per magnetic atom, in place of +0.0129, and b the easiest direction.", "The finest k-mesh has 640 points, with a smearing of 0.05 eV. The directions are compared by their free energies at that smearing. The PAW data and the cutoff, of 627 eV, are the defaults of the DFT code.", "The remaining notes are on the crystal's structure and ground state.", "Another structure of this formula, one from the Materials Project in space group Pmmn, lies 34 meV per atom below the crystal."]}, "run_times": {"this_property": ["r²SCAN single point (12 atoms, 80 k-points, spin-polarised): 26 s on 4 vCPUs (Intel Xeon).", "NumPy and SciPy, dipolar sum over the spin density: 8 s on 4 vCPUs (Intel Xeon).", "r²SCAN single point with force-theorem magnetic anisotropy, continued from the converged state, 3 runs (12 atoms, 80 k-points, spin-polarised): from 59 s to 4.4 min (640-point k-mesh for the non-self-consistent bands) on 4 vCPUs (Intel Xeon), summing to 8.8 min.", "Together these used 37 vCPU-minutes."]}}